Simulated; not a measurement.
{"formula": "MnRu5Al6", "space_group": "Cmmm", "property": "Mössbauer parameters", "of": {"nucleus": "99Ru"}, "method": {"name": "r²SCAN", "program": "dft", "known_error": "In our tests its isomer shifts missed 11 measured ones by 0.06 mm/s on average, of a range of 1.9."}, "notes": ["The parameters are for atoms at rest. Velocities are for the γ ray of 89.4 keV. The coupling is eQVzz, for the excited level's tabulated quadrupole moment Q of +231 mb (Stone, IAEA, INDC(NDS)-0833, 2021). A site's number counts its element's sites in the structure's order.", "The hyperfine field rests on the calculated magnetic order, leaves out its orbital and dipolar parts, which can be as large, and isn't given as a value. In our tests on two oxides, with parallel spins, it was 0.9 and 2.9 times the measured one.", "The isomer shift is against Ru metal, from the density at the nucleus by a straight line that is fitted to the measured shifts of 11 sites. Four of those are complex ions, which we calculated in salts of our own choice. We haven't compared this nucleus's calculated couplings with measured ones.", "The gradients are those of the magnetic state, whose order, uneven filling of the orbitals or slight distortion can give a site a gradient or an asymmetry that the structure's symmetry forbids.", "Where the asymmetry is near 1, the signs and Vzz's axis say little.", "The remaining notes are on the crystal's structure and ground state.", "r²SCAN can give a metal moments that are too large, or that the real one lacks, and can choose the wrong order."], "caution": "The crystal's structure or ground state is in some doubt; see the notes after the results.", "structure": {"cell": {"a": 4.204, "b": 12.682, "c": 6.03}, "sites": [["Mn", "2a", 0, 0, 0], ["Ru", "2d", 0, 0, 0.5], ["Ru", "4i", 0, 0.3418, 0], ["Ru", "4j", 0, 0.3353, 0.5], ["Al", "4l", 0, 0.5, 0.2652], ["Al", "8n", 0, 0.1726, 0.2564]], "relaxed_in": "r²SCAN", "starting_structure": "a calculated one from the Alexandria database"}, "values": {"sites": {"Ru1": {"isomer_shift_mm_per_s": -0.35, "quadrupole_coupling_mm_per_s": 0.48, "Vzz_1e21_V_per_m2": 6.24, "asymmetry": 0.3, "Vzz_axis": "along c", "contact_hyperfine_field_T": null}, "Ru2": {"isomer_shift_mm_per_s": -0.41, "quadrupole_coupling_mm_per_s": -0.29, "Vzz_1e21_V_per_m2": -3.71, "asymmetry": 0.04, "Vzz_axis": "along c", "contact_hyperfine_field_T": null}, "Ru3": {"isomer_shift_mm_per_s": -0.41, "quadrupole_coupling_mm_per_s": -0.05, "Vzz_1e21_V_per_m2": -0.68, "asymmetry": 0.91, "Vzz_axis": "along c", "contact_hyperfine_field_T": null}}, "mean_isomer_shift_mm_per_s": -0.4}, "ground_state": {"method": "r²SCAN", "program": "dft", "energy_above_hull_meV_per_atom": 14, "magnetic_order": "antiferromagnetic"}, "notes_on_the_results": {"notes": ["At Ru1 the calculation gives a contact hyperfine field of zero.", "At Ru2 the calculation gives a contact hyperfine field of size 21.4 T.", "At Ru3, a coarser mesh of k-points changes the quadrupole coupling by 0.01 mm/s.", "At Ru3 the calculation gives a contact hyperfine field of zero.", "By Löwdin's projections, Ru1's d orbitals hold 7.66 electrons, and dxy + dx²−y² − (dxz + dyz)/2 − dz² is −0.07, with z along the axis of Vzz; Ru2's d orbitals hold 7.66 electrons, and dxy + dx²−y² − (dxz + dyz)/2 − dz² is +0.02, with z along the axis of Vzz; Ru3's d orbitals hold 7.67 electrons, and dxy + dx²−y² − (dxz + dyz)/2 − dz² is −0.05, with z along the axis of Vzz. These counts move charge from anions to cations, so they compare only between sites with like neighbours, and to about 0.03 electron. A positive imbalance makes Vzz more positive, but uneven p orbitals, which aren't counted, often outweigh it.", "The remaining notes are on the crystal's structure and ground state.", "The crystal lies 14 meV per atom above another structure of this formula, one built by analogy with a form of FeRu₅Al₆, in space group Immm."]}, "run_times": {"this_property": ["r²SCAN single point with electric field gradients, 2 runs (24 atoms, spin-polarised): 50 s (288 k-points) and 72 s (576 k-points) on 16 vCPUs (AMD EPYC).", "r²SCAN single point (24 atoms, 288 k-points, spin-polarised): 60 s on 16 vCPUs (AMD EPYC).", "Together these used 49 vCPU-minutes."]}}